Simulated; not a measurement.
{"material": "amorphous Zr₅₁La₂₀Ta₁₉Cu₁₀", "nominal_atomic_percent": {"Cu": 10.0, "La": 20.0, "Ta": 19.0, "Zr": 51.0}, "how_its_cells_were_made": "The learned potential PET-MAD-S 1.6 cooled 6 melts of about 100 atoms (starting temperature 1900 to 2400 K) at 15 to 19 K/ps, with its pressure corrected to DFT's, to 45% of their starting temperature, and then to 300 K in a few ps. VASP, in r²SCAN at one k-point, without spin, then relaxed each glass's atoms and volume at 0 K. So fast a quench leaves more disorder than a real glass has, and the composition may really crystallise or unmix.", "caution": "Some of these results are doubtful; see the notes after them.", "cell": "Number 4 of 6. One cell's values scatter about the glass's.", "atoms_in_the_cell": {"Cu": 10, "La": 21, "Ta": 19, "Zr": 52}, "structure": {"method": "A learned potential's quench, relaxed in r²SCAN by VASP.", "cubic_cell_side_angstrom": 13.487, "positions_angstrom": {"Cu": [[5.36, 12.34, 2.81], [2.6, 7.24, 8.66], [4.65, 11.01, 12.65], [6.9, 9.28, 6.71], [2.2, 5.71, 3.07], [3.05, 0.36, 7.46], [4.14, 5.3, 8.28], [1.22, 11.22, 10.78], [12.41, 1.42, 3.57], [3.01, 7.51, 0.23]], "La": [[7.78, 4.05, 1.37], [6.51, 4.62, 10.36], [5.21, 1.02, 4.73], [9.31, 3.43, 8.01], [8.84, 13.43, 8.27], [3.31, 9.03, 11.25], [0.91, 0.79, 11.17], [9.79, 4.03, 11.4], [3.92, 13.29, 10.73], [7.13, 10.51, 0.69], [8.57, 1.87, 4.36], [5.9, 7.18, 13.22], [5.78, 11.72, 7.28], [6.42, 10.71, 10.3], [8.97, 6.98, 0.4], [6.44, 4.25, 6.72], [8.64, 7.69, 10.81], [7.97, 11.81, 4.59], [5.67, 1.37, 8.43], [5.74, 7.63, 8.83], [7.53, 0.91, 11.94]], "Ta": [[11.26, 6.45, 5.77], [5.02, 2.25, 1.83], [2.11, 8.67, 4.39], [13.1, 12.36, 4.35], [12.07, 7.93, 1.4], [10.73, 9.63, 13.13], [13.22, 6.28, 3.47], [2.6, 1.87, 0.45], [1.24, 8.49, 1.94], [3.0, 3.19, 3.47], [10.37, 6.88, 3.23], [11.47, 5.05, 1.4], [1.39, 11.05, 2.98], [10.23, 12.35, 0.59], [1.82, 3.84, 12.17], [1.41, 4.96, 8.07], [10.73, 12.85, 3.21], [11.45, 8.82, 7.3], [12.49, 10.82, 1.54]], "Zr": [[12.35, 9.13, 4.19], [7.28, 7.71, 2.92], [13.0, 3.78, 10.16], [4.81, 2.86, 12.36], [11.84, 6.4, 8.94], [9.81, 9.88, 2.42], [3.59, 5.75, 11.33], [11.77, 1.02, 6.08], [0.45, 3.3, 2.19], [11.29, 9.1, 10.43], [5.38, 9.96, 4.3], [6.06, 7.16, 5.44], [2.68, 0.2, 2.58], [10.55, 1.92, 1.53], [12.43, 11.85, 12.14], [0.74, 5.95, 0.45], [0.43, 7.2, 6.46], [7.79, 0.36, 1.79], [9.53, 11.65, 11.21], [13.06, 0.17, 1.23], [12.58, 3.23, 13.0], [11.75, 11.49, 9.02], [0.91, 2.08, 7.98], [10.65, 0.92, 12.13], [3.2, 3.25, 9.65], [0.54, 9.1, 9.13], [0.24, 9.02, 12.63], [0.61, 10.32, 6.32], [3.04, 11.81, 5.38], [9.08, 10.11, 8.21], [11.71, 1.12, 9.22], [11.37, 3.86, 4.07], [3.24, 6.03, 5.72], [2.78, 11.21, 8.59], [8.68, 5.32, 4.9], [9.0, 6.87, 7.67], [1.32, 1.11, 5.05], [3.71, 4.74, 0.95], [0.8, 4.12, 5.29], [11.74, 6.45, 12.22], [0.37, 12.82, 7.67], [4.88, 13.34, 0.35], [5.48, 4.71, 3.66], [10.92, 11.49, 5.99], [12.09, 4.02, 7.22], [3.52, 9.0, 6.77], [3.43, 3.13, 6.45], [1.86, 11.86, 0.04], [0.81, 6.48, 10.69], [9.14, 8.64, 5.29], [3.78, 10.18, 1.66], [4.24, 7.46, 2.84]]}}, "density": {"method": "The volume that VASP's r²SCAN gave after the learned potential's quench.", "known_error": "Against 31 measured amorphous metals it was 3% high on average, and its root-mean-square error in a change was 9%.", "g_per_cm3": 7.94}, "resistivity": {"method": "Calculated by the Kubo–Greenwood formula, in r²SCAN without spin, by our plane-wave PAW DFT code, at 500 eV on a shifted 3×3×3 mesh. The formula's delta function is broadened to a half-width of 0.1 eV at 1/e of its height. The conductivity is averaged over the axes. The structure is VASP's relaxed one, with no thermal motion, so the temperature enters only by the Fermi function. Spin–orbit coupling, localisation beyond the cell, and a real sample's impurities, voids and surfaces are left out.", "known_error": "It narrowly missed our bar on 93 measured amorphous metals with under 40% of Mn, Fe and Co. It was about 10% low on average, and the root-mean-square error of the logarithm was 26% (32% among films), against 53% for one constant. By a split made afterwards, the 71 that are based on transition metals give 21% against 28%, with 83% of clearly different pairs in the right order, where our bar is 85%. All ten that measure over 300 µΩ cm came out at 0.4 to 0.7 of that. Only one of the 93 held nitrogen, and none was a boride or phosphide of an early transition metal.", "at_300_k_microohm_cm": 156.0, "at_other_broadenings_microohm_cm": {"0.05 eV": 157.0, "0.2 eV": 146.0, "0.4 eV": 136.0}, "notes_on_the_results": {"cautions": ["Among the checked alloys that were calculated at 100 to 200 µΩ cm, one constant did as well as this method (22%), so a small difference from another such alloy may not be real."]}}, "density_of_states": {"method": "Our sums over the same levels, in r²SCAN without spin, by our plane-wave PAW DFT code, each broadened by exp(−x²/s²) with s = 0.15 eV, and counting both spins.", "known_error": "It wasn't checked against measurements. A measured Sommerfeld coefficient is larger than the bare one, by the electrons' coupling to vibrations and spins.", "at_the_fermi_level_per_ev_and_atom": 1.1}, "notes_on_the_results": {"caution": ["Some or all of this alloy's cells have partly unmixed, into domains about as wide as a cell. So the values can depend on the cell's size, and needn't be a uniform glass's."]}, "run_times": ["r²SCAN ground state and Kubo–Greenwood sums in our DFT code (102 atoms): 631 s on 16 vCPUs (AMD EPYC)."]}